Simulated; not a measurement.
{"formula": "Bi2O3", "space_group": "Pbcn", "property": "large polarons", "method": {"name": "r²SCAN, by Fröhlich's model and Feynman's solution of it, from the band masses, the Born charges and the vibrations at Γ", "program": "dft", "known_error": "In our tests on six simple semiconductors and halides, the electrons' coupling lay within 20% of the value that follows from measurements in five (listed by Devreese, arXiv:cond-mat/0004497) and was half of it in CuCl (whose measured phonon we took from memory), and holes, edges of d or f bands and compounds of Pb, Bi or Po weren't tested."}, "notes": ["Spin–orbit coupling is left out. Where an edge is made of the levels of Bi, other than s levels, it can change that carrier's mass severalfold, and the other values change with the mass.", "Masses are in electron masses, at the polar phonons' energy from each band edge, and α is the Fröhlich coupling. The model leaves out short-range forces, which can trap a carrier whatever its α.", "Here k is in the reciprocal vectors of the cell that is given.", "The remaining notes are on the crystal's structure and ground state.", "With spin–orbit coupling a gap in r²SCAN is usually too narrow, so it needn't be nearer the real one than the gap without."], "structure": {"cell": {"a": 12.097, "b": 5.287, "c": 5.511}, "sites": [["Bi", "8d", 0.1248, 0.2052, 0.0533], ["O", "4c", 0, 0.9538, 0.25], ["O", "8d", 0.2006, 0.1166, 0.4098]], "relaxed_in": "r²SCAN", "starting_structure": "a calculated one from the Alexandria database"}, "values": {"electron_frohlich_coupling": 2.13, "electron_polaron_binding_meV": 98, "electron_polaron_mass_m_e": 0.86, "hole_frohlich_coupling": 4.08, "hole_polaron_binding_meV": 192, "hole_polaron_mass_m_e": null, "mean_longitudinal_polar_phonon_meV": 45}, "ground_state": {"method": "r²SCAN", "program": "dft", "energy_above_hull_meV_per_atom": 6, "magnetic_order": "none"}, "notes_on_the_results": {"notes": ["ε∞ is 5.45 and ε₀ is 37.8, and 1/ε∞ − 1/ε₀, as a mean over directions, is 0.153. The longitudinal polar modes that screen most lie between 17 and 73 meV. One mean stands for them only roughly.", "Electrons, at Γ: the conductivity mass is 0.56, and α uses ⟨√m⟩² = 0.58. Summed over the polar modes, α is 2.13, and with a mean phonon of 45 meV the length √(ħ/2mω) is 12.1 Å. The polaron is bound by 97.9 meV, and its mass is 0.86.", "Holes, at a point near k = (0.33, 0, 0): the conductivity mass is 1.9, and α uses ⟨√m⟩² = 2.1. Summed over the polar modes, α is 4.08, and with a mean phonon of 44 meV the length √(ħ/2mω) is 6.4 Å. The polaron is bound by 192 meV, and its mass is 5.5. By direction and band, the masses run from about 1.1 to 4.7 or more, so one mass stands for them only roughly. The band is no ellipsoid, and by a rough estimate its warping could change the polaron's mass by a tenth to a fifth. By another interpolation of the bands, summed over the whole zone with any other valleys, the conductivity mass is about 1.7 instead, so the polaron's mass counts as no value.", "Each band within 0.12 eV of an edge is calculated out to 0.4 Å⁻¹ from it, and interpolated smoothly between the calculated directions. The conductivity mass is from the carriers' mean squared speed in those bands, by Boltzmann's weights. Their kT is set to two fifths of the phonons' energy, so that a parabolic band's current would be carried at that energy.", "For the coupling and the range of masses, a band is taken as a parabola in each direction, which understates α and the polaron's mass where it flattens further out. Where it doesn't reach the phonons' energy, the parabola is fitted where it comes nearest to that, and is rough. In the coupling, a split-off band counts by its Boltzmann factor at 300 K, or is left out if it's over 0.04 eV away and flat in some direction. A polaron's mass is the conductivity mass times the factor that Feynman's whole solution gives for the ellipsoid that best fits its band.", "The remaining notes are on the crystal's structure and ground state.", "The crystal lies 6 meV per atom above another structure of this formula, a measured one (COD 1526458) in space group P2_1/c.", "Without spin–orbit coupling, a wide gap in r²SCAN of an oxide of Bi is typically within about 10% of the measured edge of absorption."]}, "run_times": {"this_property": ["r²SCAN DFPT Γ-point phonons, permittivity and Born charges with their ground state (20 atoms, 48 k-points, further k-points of its own for the field's response): 57 s on 16 vCPUs (AMD EPYC).", "r²SCAN single point with band energies, 2 runs (20 atoms, 24 k-points): 14 s (bands at 56 k-points) and 17 s (bands at 98 k-points) on 16 vCPUs (AMD EPYC).", "Together these used 23 vCPU-minutes."]}}